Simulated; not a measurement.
{"formula": "Ca3MgZn4", "space_group": "P4/mmm", "property": "Bader charges", "method": {"name": "r²SCAN, with Bader's analysis of the density", "program": "our DFT code", "known_error": "In our tests on over 100 crystals, our DFT code's and VASP's mean charges of an element differed by 0.01 e in the median, and by about 0.3 e at most, in perchlorates, where our DFT code's match a calculation with all the electrons."}, "notes": ["Sites are numbered by element in the order of the structure's list, and are given only where an element's atoms differ by 0.05 e or more.", "A Bader charge is not an oxidation state: in a salt it's usually smaller, and in an alloy it also counts how the atoms share the space.", "Our own script averages the atoms' charges, and gives any maximum of the density on a bond between two like atoms of a non-metal or metalloid to those atoms.", "Electrons between the atoms, as in an electride, count as an atom's unless the density has a maximum there."], "values": {"mean_charges_e": {"Ca": 1.28, "Mg": 1.45, "Zn": -1.33}, "charges_of_unlike_sites_e": {"Zn1": -1.28, "Zn2": -1.37}, "mean_basin_volumes_Å3": {"Ca": 15.2, "Mg": 7.7, "Zn": 31.8}}, "structure": {"cell": {"a": 3.555, "c": 14.289}, "sites": [["Ca", "1a", 0, 0, 0], ["Ca", "2g", 0, 0, 0.2617], ["Mg", "1b", 0, 0, 0.5], ["Zn", "2h", 0.5, 0.5, 0.1306], ["Zn", "2h", 0.5, 0.5, 0.4007]], "relaxed_in": "r²SCAN", "starting_structure": "a calculated one from the Alexandria database"}, "ground_state": {"method": "r²SCAN", "program": "our DFT code", "energy_above_hull_meV_per_atom": 81, "magnetic_order": "none"}, "run_times": {"this_property": ["Our DFT code, r²SCAN single point with Bader charges (8 atoms, 484 k-points): 26 s on 4 vCPUs (Intel Xeon)."]}}